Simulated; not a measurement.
{"formula": "Zr3AlC2", "space_group": "P6_3/mmc", "property": "Raman spectrum", "method": {"name": "harmonic modes at Γ, from force constants by perturbation theory in r²SCAN", "program": "The DFT code, with our own scripts for the modes and their symmetries", "known_error": "In our tests on 8 metals, half of 23 measured Raman lines were met within 2.1%, but three were 13 to 15% off."}, "notes": ["Only a few kinds of bond are examined in naming a mode's motion, so it may also stretch others.", "The lines' areas aren't calculated.", "The k-points can move a metal's low modes far: in our tests a denser mesh raised one by half in one metal, and made a large imaginary one real in another."], "caution": "Some of these results are doubtful; see the notes after them.", "values": {"lines_allowed_by_symmetry": 7, "strongest_line_cm-1": null, "strongest_line_percent_of_area": null, "strongest_line_efficiency_1e-9_per_cm_per_sr": null, "total_efficiency_1e-9_per_cm_per_sr": null, "lines": [{"frequency_cm-1": 104, "symmetry": "E2g", "kinetic_energy_and_motion": "Zr 70%, Al 27%"}, {"frequency_cm-1": 129, "symmetry": "E1g", "kinetic_energy_and_motion": "Zr 96%"}, {"frequency_cm-1": 170, "symmetry": "E2g", "kinetic_energy_and_motion": "Al 73%, Zr 26%"}, {"frequency_cm-1": 192, "symmetry": "A1g", "kinetic_energy_and_motion": "Zr 97%"}, {"frequency_cm-1": 549, "symmetry": "E2g", "kinetic_energy_and_motion": "C 96%; stretches Zr–C"}, {"frequency_cm-1": 551, "symmetry": "E1g", "kinetic_energy_and_motion": "C 96%; stretches Zr–C"}, {"frequency_cm-1": 595, "symmetry": "A1g", "kinetic_energy_and_motion": "C 97%; stretches Zr–C"}], "optical_modes_by_where_symmetry_allows_them": {"Raman": "2A1g + 2E1g + 3E2g", "infrared": "3A2u + 3E1u", "neither Raman nor infrared": "3B1g + 3B2u + 3E2u"}}, "structure": {"cell": {"a": 3.335, "c": 19.938}, "sites": [["Zr", "2a", 0, 0, 0], ["Zr", "4f", "1/3", "2/3", 0.1304], ["Al", "2b", 0, 0, 0.25], ["C", "4f", "1/3", "2/3", 0.5709]], "relaxed_in": "r²SCAN", "starting_structure": "a calculated one from the Open Quantum Materials Database"}, "ground_state": {"method": "r²SCAN", "program": "dft", "energy_above_hull_meV_per_atom": 18, "magnetic_order": "none"}, "notes_on_the_results": {"notes": ["In r²SCAN the crystal has no gap, so any laser would be in resonance.", "A separate calculation of its harmonic spectrum, by frozen waves, found no imaginary mode at its own wavevectors."]}, "run_times": {"this_property": ["r²SCAN DFPT Γ-point phonons with their ground state (12 atoms, 675 k-points): 6.5 min on 16 vCPUs (AMD EPYC)."]}}